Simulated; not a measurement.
{"series": "Guests put into the same voids of amorphous Ta₃₉Al₁₄N₄₇, in which only the guest changes", "guest": "Zr", "host": "amorphous Ta₃₉Al₁₄N₄₇", "what": "One extra Zr atom, put in turn into each cell's roomiest void and the roomiest that lies 4.5 Å or more from that, and the lowest way that was found out of the place in which it comes to rest. That can be the site of a host atom, which it has pushed away. These are single hops, often uphill or with neighbours moving too, and not a path across the film.", "method": "Plane-wave PAW DFT in our DFT code, in neutral cells at the host's own lattice, with a Gaussian smearing of 0.1 eV and no vibrational terms. r²SCAN relaxed the atoms to about 0.025 eV/Å, and ran climbing-image elastic bands to 0.06, at the one k-point (¼, ¼, ¼) and without the program's default test that a top has only one unstable direction. Its energies are single points with a search for lower electronic states, on a shifted 2×2×2 mesh, with a smooth cutoff centred on 510 eV, and are extrapolated to no smearing. PBEsol and RPBE have the same structures, scaled to the host's volume in that functional, with no relaxation or search of their own, so a very low barrier can come out negative. They start from r²SCAN's state, or for a foreign guest from V to Ni afresh, with a moment on it.", "search": "The learned potential PET-MAD-S 1.6 let the guest fall, up to six times, to any lower state that it found within 2 Å or behind a barrier under 0.3 eV. It then pulled it in up to 16 directions until it rested in a well 2 Å or more away, and relaxed up to six of those paths. r²SCAN ran up to four of the lowest. From r²SCAN's start, another learned potential then made bands to up to 32 points around the guest, and r²SCAN ran up to three of the lowest. Where r²SCAN met a lower start, both searches proposed again from there, for up to six rounds in all. r²SCAN's lowest band from the last start that moves the guest 1.8 Å or more is given, with any that ends in a well preferred. In 2 of the voids a like guest's result pointed to a much lower path or site, so its path, or its whole structure with this guest in its place, was tried too, with more rounds from any lower start. ", "definitions": "The solution energy is the cell's with the guest, less the host's and that of an atom of the guest's element. Where the host relaxed to a lower state once the guest was taken out, that state is the reference (host_settled_by_eV). The barrier is the path's top over its start, and the top over the element is the sum of those two. Any settling of the glass along the path counts in its top and end. An element's reference is its crystal, relaxed in each functional: hexagonal close-packed Zr. A rate is (kT/h) exp(−barrier/kT), with that prefactor assumed, for a guest that is already at the start. It ignores the hop back, and so is no rate of diffusion. Neighbours lie within 0.45 Å of the sum of the two covalent radii. Charges and volumes are Bader's, and are null where the program warned of unstable basins at or beside the guest, and for Be, whose charges proved erratic. Moments are Hirshfeld's, and in a host that is otherwise no magnet a small one on the cell alone may be an artefact. atoms_near lists those within 3.6 Å of the guest, by their x, y and z from it in Å. band is at the one k-point, and gives each image's distance of the guest from its start in Å, and its energy in eV. Of the other bands, an unfinished one was usually stopped as too high, so its top is no saddle, and one to no well ends under 0.05 eV below its top. band's_warnings are the program's own codes. estimated_change_at_a_relaxed_volume_eV comes from the pressures and the bulk modulus, and isn't included in any value.", "lab_check": "This missed its check. It rests on three loose measurements of Cu's activation energy, with a mark of 25% on average. The last probably includes the energy of solution, and our mean top over the element is 58% under it. We found no value that we could use for amorphous Ta–N, Ta–Si–N, Ti–Si–N, W–N or a carbide. In 32 scored cases in metallic glasses the same barrier was on average 53% off, and too low in all. So these single hops' barriers and rates shouldn't be taken for those of long-range diffusion. No solution energy was checked.", "known_errors": "Sites differ, so in nitrides and carbides a case's mean solution energy has a standard error of about 0.24 eV (34% of its typical size), and its mean barrier one of 0.23 eV (18%). In other hosts those are 0.16 eV (26%) and 0.18 eV (16%). A missed path leaves a barrier too high, and a missed site leaves a solution energy too high and usually its barrier too low. A settling of the glass that no run exposed counts as binding, and leaves a solution energy too low. The later rounds of the search lowered the first round's top by over 0.1 eV in 161 of 791 voids. In 5% of hops the motion across the top is chiefly the host's, so the barrier of the guest's own step may differ. In 15 cases, a search twice as hard from another seed moved 90 solution energies by a mean of 0.24 eV (31% of their mean size): 22 down and 14 up by over 0.1 eV, and at worst by 2.0. It moved 88 barriers by a mean of 0.29 eV (22% of their mean size): 22 down and 24 up by over 0.1 eV, and at worst by 2.5. It moved those 15 cases' mean barriers by a mean of 0.16 eV (12% of their mean size). Going from the one k-point to the mesh moved 1309 barriers of voids and vacancies by a mean of 0.05 eV (5% of their mean size), and a 3×3×3 mesh then moved 16 voids' barriers by a mean of 0.02 eV (1% of their mean size). VASP's r²SCAN, on the same structures, differed from 23 barriers by a mean of 0.005 eV (0.5% of their mean size). The test of a top's order left 13 voids' barriers unchanged, 12 of them in metallic glasses. Three more, in trial cells of nitrides, gave no comparison, as the repeat found a lower start. No larger cell was tried.", "the_host": {"cells": "3 periodic cells with no surface, chosen from four or five for a low energy and no strong Bragg peak, though so small a cell can be partly ordered or demixed. Learned potentials quenched them from the melt (NEP89, under 1 GPa, at about 500 and 600 K/ps; PET-MAD-S 1.6 at about 200 K/ps), with springs to keep hot anions from pairing. The learned PET-MAD-S 1.6 annealed each briefly and kept whichever of 430 or more local disturbances, swaps of unlike atoms among them, lowered it, and r²SCAN relaxed it to about zero stress. Such a glass can still settle further, and a deposited film can be more porous, less pure or crystalline.", "atoms_in_a_cell": {"Al": 16, "N": 52, "Ta": 44}, "in_r²SCAN_without_spin": {"density_g_cm3": 11.05, "one_cell's_rough_bulk_modulus_GPa": 220, "states_at_the_Fermi_level_per_eV_and_atom": 0.23}}, "over_the_voids": {"solution_energy_eV": {"count": 6, "mean": {"PBEsol": -0.85, "RPBE": -0.36}, "r²SCAN's_range": [-1.62, 0.55], "r²SCAN's_standard_error": 0.29, "methods'_agreement_beyond_0.05_eV": {"on_each_member's_sign": {"agree": 6, "disagree": 0}, "on_each_pair's_order": {"agree": 13, "disagree": 1, "too_close_to_tell": 1}}}, "barrier_eV": {"count": 6, "mean": {"r²SCAN": 2.59, "PBEsol": 2.57, "RPBE": 2.31}, "r²SCAN's_range": [4.24], "r²SCAN's_standard_error": 0.36, "methods'_agreement_beyond_0.05_eV": {"on_each_member's_sign": {"agree": 6, "disagree": 0}, "on_each_pair's_order": {"agree": 14, "disagree": 0, "too_close_to_tell": 1}}}, "top_over_the_element_eV": {"count": 6, "mean": {"r²SCAN": 2.1, "PBEsol": 1.73, "RPBE": 1.95}, "r²SCAN's_range": [1.67, 2.62], "r²SCAN's_standard_error": 0.14, "methods'_agreement_beyond_0.05_eV": {"on_each_member's_sign": {"agree": 6, "disagree": 0}, "on_each_pair's_order": {"agree": 11, "disagree": 1, "too_close_to_tell": 3}}}}, "voids": [{"cell": 1, "took_the_site_of_a_host_atom": "Ta", "solution_energy_eV": {"r²SCAN": -0.11, "PBEsol": -0.32, "RPBE": -0.17}, "barrier_eV": {"r²SCAN": 2.22, "RPBE": 2.01}, "top_over_the_element_eV": {"r²SCAN": 2.11, "PBEsol": 1.91, "RPBE": 1.84}, "end_over_start_eV": {"r²SCAN": 1.96, "PBEsol": 1.97, "RPBE": 1.91}, "log10_of_the_hop's_rate_per_s": {"100 °C": {"r²SCAN": -17.1, "PBEsol": -17.2, "RPBE": -14.2, "spread": 3.0}, "400 °C": {"r²SCAN": -3.5, "PBEsol": -3.6, "RPBE": -1.9, "spread": 1.7}}, "in_r²SCAN": {"start's_distance_from_the_void_Å": 2.2, "at_the_start": {"neighbours": {"Al": {"count": 5, "shortest_Å": 2.98, "mean_Å": 3.12}, "N": {"count": 5, "shortest_Å": 2.07, "mean_Å": 2.24}, "Ta": {"count": 6, "shortest_Å": 2.83, "mean_Å": 3.28}}, "charge_e": 2.03, "volume_Å³": 12.0, "moment_μB": 0.0}, "host_atoms_displaced_over_1_Å_at_the_start": {"N": 1, "Ta": 2}, "rise_in_the_cell's_pressure_on_insertion_GPa": 3.58, "estimated_change_at_a_relaxed_volume_eV": {"solution_energy": -0.23, "barrier": -0.2}, "at_the_top": {"neighbours": {"Al": {"count": 4, "shortest_Å": 2.64, "mean_Å": 2.9}, "N": {"count": 5, "shortest_Å": 2.08, "mean_Å": 2.19}, "Ta": {"count": 7, "shortest_Å": 2.98, "mean_Å": 3.52}}, "charge_e": 2.11, "volume_Å³": 11.7, "moment_μB": 0.0, "atoms_near": "N -1.33 -0.54 -1.50; N -1.67 0.71 1.05; N 2.07 0.00 -0.47; N 0.47 -2.16 0.49; N 0.25 2.34 0.30; Al -2.34 0.96 -0.76; Al 2.38 0.62 1.24; Al 2.04 -1.91 -0.49; Ta -0.68 -2.55 -1.39; Ta -0.41 2.03 2.26; N -1.08 1.94 -2.15; N 1.11 0.79 2.81; Al -1.08 3.12 -0.72; N 0.45 -1.33 -3.24; Ta -2.67 -0.38 2.34; Ta -0.72 0.49 -3.48"}, "moving_most_across_the_top": "the guest", "at_the_end": {"neighbours": {"Al": {"count": 3, "shortest_Å": 2.7, "mean_Å": 2.79}, "N": {"count": 6, "shortest_Å": 2.15, "mean_Å": 2.39}, "Ta": {"count": 6, "shortest_Å": 2.92, "mean_Å": 3.27}}, "charge_e": 1.86, "volume_Å³": 12.6, "moment_μB": 0.0}, "jump_Å": 2.18, "neighbours_left_behind": 9, "other_atoms_that_moved_over_1_Å": ["N 1.3", "Al 1.3"], "band": [[0.0, 0.0], [0.2, 0.4], [0.4, 0.75], [0.8, 0.99], [1.1, 1.27], [1.7, 2.09], [2.2, 1.93]], "other_bands'_tops_eV": ["2.09", "3.78", "3.79", "3.30 (unfinished)", "3.42 (unfinished)", "3.79 (unfinished)"], "moved_with_spin": false, "rise_in_the_cell's_pressure_from_start_to_top_GPa": 1.26}}, {"cell": 1, "solution_energy_eV": {"r²SCAN": 0.55, "PBEsol": 0.34, "RPBE": 0.6}, "barrier_eV": {"PBEsol": 1.64, "RPBE": 1.54}, "top_over_the_element_eV": {"r²SCAN": 2.33, "PBEsol": 1.98, "RPBE": 2.14}, "end_over_start_eV": {"r²SCAN": 1.45, "PBEsol": 1.36, "RPBE": 1.18}, "log10_of_the_hop's_rate_per_s": {"100 °C": {"r²SCAN": -11.2, "PBEsol": -9.3, "RPBE": -7.9, "spread": 3.3}, "400 °C": {"r²SCAN": -0.2, "PBEsol": 0.9, "RPBE": 1.6, "spread": 1.8}}, "in_r²SCAN": {"start's_distance_from_the_void_Å": 2.0, "at_the_start": {"neighbours": {"Al": {"count": 5, "shortest_Å": 2.63, "mean_Å": 2.81}, "N": {"count": 6, "shortest_Å": 2.15, "mean_Å": 2.24}, "Ta": {"count": 3, "shortest_Å": 3.08, "mean_Å": 3.28}}, "charge_e": 2.12, "volume_Å³": 10.9, "moment_μB": 0.0, "atoms_near": "N 0.80 0.62 -1.90; N 0.89 -0.11 2.00; N -0.29 2.17 0.26; N -0.10 -2.00 -0.97; N -1.84 0.14 -1.37; N -1.72 -0.85 1.38; Al -0.58 -0.88 -2.41; Al -0.19 -1.71 2.09; Al -2.80 0.20 0.19; Al 1.03 2.44 -1.18; Al 2.68 -0.14 1.33; Ta 1.09 2.30 1.73; Ta 2.72 -0.27 -1.44; Al -1.89 1.65 -2.44"}, "host_atoms_displaced_over_1_Å_at_the_start": {"Al": 2}, "rise_in_the_cell's_pressure_on_insertion_GPa": 2.92, "estimated_change_at_a_relaxed_volume_eV": {"solution_energy": -0.15, "barrier": -0.03}, "at_the_top": {"neighbours": {"Al": {"count": 5, "shortest_Å": 2.62, "mean_Å": 2.91}, "N": {"count": 4, "shortest_Å": 2.08, "mean_Å": 2.26}, "Ta": {"count": 6, "shortest_Å": 3.0, "mean_Å": 3.36}}, "charge_e": null, "moment_μB": 0.0, "atoms_near": "N -0.77 0.60 1.84; N -1.81 -1.14 -0.41; N 0.84 -1.71 -1.18; N -1.57 1.88 -0.64; Al 1.73 1.36 -1.43; Al -2.22 0.27 -1.55; Al -0.83 -2.52 -1.18; Ta 0.95 0.63 2.77; Al -2.20 1.62 1.36; Ta 0.94 -0.68 -2.99; Ta 2.71 -1.66 -0.58; Al -2.75 -1.31 1.18; N 1.01 -1.69 2.82; Ta 3.19 0.96 0.90; Ta -0.64 2.06 -2.72"}, "moving_most_across_the_top": "the guest", "at_the_end": {"neighbours": {"Al": {"count": 5, "shortest_Å": 2.67, "mean_Å": 2.93}, "N": {"count": 4, "shortest_Å": 2.12, "mean_Å": 2.2}, "Ta": {"count": 6, "shortest_Å": 2.9, "mean_Å": 3.35}}, "charge_e": null, "moment_μB": 0.0}, "jump_Å": 1.96, "neighbours_left_behind": 6, "other_atoms_that_moved_over_1_Å": ["Al 1.5", "N 1.1"], "band": [[0.0, 0.0], [0.0, 0.12], [0.2, 0.45], [0.4, 0.18], [0.5, 0.69], [0.8, 0.98], [1.3, 1.57], [1.8, 1.76], [1.9, 1.54], [2.0, 1.48]], "other_bands'_tops_eV": ["1.76", "2.60", "2.56 (unfinished)", "2.86 (unfinished)", "2.89 (unfinished)"], "moved_with_spin": false, "rise_in_the_cell's_pressure_from_start_to_top_GPa": 0.3}}, {"cell": 2, "doubts": ["Some of these results are doubtful; see the notes after them."], "solution_energy_eV": {"r²SCAN": -0.81, "PBEsol": -1.45, "RPBE": -0.77}, "barrier_eV": {"r²SCAN": 2.9, "PBEsol": 3.16, "RPBE": 2.53}, "top_over_the_element_eV": {"r²SCAN": 2.09, "PBEsol": 1.71, "RPBE": 1.77}, "end_over_start_eV": {"r²SCAN": 2.88, "PBEsol": 3.23, "RPBE": 2.56}, "log10_of_the_hop's_rate_per_s": {"100 °C": {"r²SCAN": -26.2, "PBEsol": -29.8, "RPBE": -21.3, "spread": 8.5}, "400 °C": {"r²SCAN": -8.5, "PBEsol": -10.5, "RPBE": -5.8, "spread": 4.7}}, "in_r²SCAN": {"start's_distance_from_the_void_Å": 1.1, "at_the_start": {"neighbours": {"Al": {"count": 2, "shortest_Å": 3.16, "mean_Å": 3.28}, "N": {"count": 6, "shortest_Å": 2.08, "mean_Å": 2.4}, "Ta": {"count": 8, "shortest_Å": 2.91, "mean_Å": 3.22}}, "charge_e": 1.82, "volume_Å³": 13.0, "moment_μB": 0.0, "atoms_near": "N -0.68 -1.29 -1.48; N -0.82 0.06 2.11; N 0.25 2.20 -0.80; N 1.99 0.48 1.25; N 0.46 -2.05 1.21; N -2.63 0.38 -1.17; Ta -2.65 0.59 1.05; Ta 2.34 -1.71 0.58; Ta 2.66 1.48 -0.62; Al -1.71 2.14 -1.58; Ta -2.52 -1.88 -0.55; Ta 1.07 -0.55 2.98; Ta -1.39 -1.99 2.17; Al -0.66 3.27 0.65; N -2.28 2.56 0.24; Ta -1.82 -0.43 -2.97; N 1.74 -2.94 -1.02; Ta 0.99 1.73 -2.98"}, "host_atoms_displaced_over_1_Å_at_the_start": {"Ta": 1}, "rise_in_the_cell's_pressure_on_insertion_GPa": 0.84, "estimated_change_at_a_relaxed_volume_eV": {"solution_energy": 0.0, "barrier": -0.15}, "at_the_top": {"neighbours": {"Al": {"count": 2, "shortest_Å": 2.73, "mean_Å": 2.77}, "N": {"count": 6, "shortest_Å": 2.11, "mean_Å": 2.26}, "Ta": {"count": 6, "shortest_Å": 2.89, "mean_Å": 3.39}}, "charge_e": 2.14, "volume_Å³": 11.6, "moment_μB": 0.0}, "moving_most_across_the_top": "Al, 2.7 Å from the guest", "at_the_end": {"neighbours": {"Al": {"count": 2, "shortest_Å": 2.8, "mean_Å": 2.8}, "N": {"count": 6, "shortest_Å": 2.1, "mean_Å": 2.23}, "Ta": {"count": 7, "shortest_Å": 2.96, "mean_Å": 3.37}}, "charge_e": 2.2, "volume_Å³": 11.1, "moment_μB": 0.0}, "jump_Å": 2.69, "neighbours_left_behind": 8, "other_atoms_that_moved_over_1_Å": ["Al 2.4", "N 1.9", "N 1.8", "Al 1.1"], "band": [[0.0, 0.0], [0.1, 0.14], [0.1, 0.31], [1.2, 1.34], [1.6, 1.19], [1.7, 2.01], [1.6, 1.45], [1.6, 1.22], [1.9, 2.5], [2.4, 2.97], [2.7, 2.89]], "moved_with_spin": false, "rise_in_the_cell's_pressure_from_start_to_top_GPa": 2.34}, "notes_on_the_results": {"doubts": ["The end lies under 0.05 eV below the top, on the band or in the single points, so the guest may fall straight back."]}}, {"cell": 2, "took_the_site_of_a_host_atom": "Ta", "solution_energy_eV": {"r²SCAN": -1.62, "PBEsol": -1.71, "RPBE": -1.39}, "barrier_eV": {"r²SCAN": 4.24, "PBEsol": 4.11, "RPBE": 3.75}, "top_over_the_element_eV": {"r²SCAN": 2.62, "PBEsol": 2.4, "RPBE": 2.36}, "end_over_start_eV": {"r²SCAN": 3.99, "PBEsol": 3.8, "RPBE": 3.46}, "log10_of_the_hop's_rate_per_s": {"100 °C": {"r²SCAN": -44.3, "PBEsol": -42.6, "RPBE": -37.8, "spread": 6.5}, "400 °C": {"r²SCAN": -18.6, "PBEsol": -17.6, "RPBE": -14.9, "spread": 3.7}}, "in_r²SCAN": {"start's_distance_from_the_void_Å": 2.7, "at_the_start": {"neighbours": {"N": {"count": 5, "shortest_Å": 2.06, "mean_Å": 2.22}, "Ta": {"count": 11, "shortest_Å": 2.93, "mean_Å": 3.35}}, "charge_e": 2.06, "volume_Å³": 12.0, "moment_μB": 0.0, "atoms_near": "N 1.36 0.54 -1.45; N -1.30 1.71 0.30; N 1.90 -0.59 1.06; N -0.25 -2.26 -0.10; N -1.97 -0.12 -1.24; Ta -2.83 0.23 0.73; Ta 0.60 -0.37 2.92; Ta -2.10 -2.15 -0.92; Ta 3.11 -0.17 -0.50; Ta 1.38 -2.66 1.20; Ta -1.50 -2.27 1.76; Ta -1.25 2.31 2.21; Ta -2.69 1.89 -1.37"}, "host_atoms_displaced_over_1_Å_at_the_start": {"Al": 1, "Ta": 1}, "rise_in_the_cell's_pressure_on_insertion_GPa": 1.53, "estimated_change_at_a_relaxed_volume_eV": {"solution_energy": -0.02, "barrier": -0.08}, "at_the_top": {"neighbours": {"Al": {"count": 3, "shortest_Å": 2.71, "mean_Å": 2.89}, "N": {"count": 7, "shortest_Å": 2.13, "mean_Å": 2.46}, "Ta": {"count": 4, "shortest_Å": 2.77, "mean_Å": 3.25}}, "charge_e": null, "moment_μB": 0.0}, "moving_most_across_the_top": "the guest", "at_the_end": {"neighbours": {"Al": {"count": 3, "shortest_Å": 2.69, "mean_Å": 2.89}, "N": {"count": 6, "shortest_Å": 2.15, "mean_Å": 2.35}, "Ta": {"count": 4, "shortest_Å": 2.79, "mean_Å": 3.26}}, "charge_e": null, "moment_μB": 0.0}, "jump_Å": 3.64, "neighbours_left_behind": 14, "other_atoms_that_moved_over_1_Å": ["N 1.3", "N 1.1"], "band": [[0.0, 0.0], [0.1, 0.21], [0.1, 0.16], [1.4, 2.24], [2.3, 2.68], [3.5, 4.21], [3.6, 3.99]], "other_bands'_tops_eV": ["4.82"], "proposed_paths_that_gave_no_band": 1, "moved_with_spin": false, "rise_in_the_cell's_pressure_from_start_to_top_GPa": 1.16}}, {"cell": 3, "doubts": ["Some of these results are doubtful; see the notes after them."], "barrier_eV": {"PBEsol": 2.27, "RPBE": 2.12}, "end_over_start_eV": {"PBEsol": 1.88, "RPBE": 1.66}, "log10_of_the_hop's_rate_per_s": {"100 °C": {"r²SCAN": -17.2, "PBEsol": -17.8, "RPBE": -15.7, "spread": 2.1}, "400 °C": {"r²SCAN": -3.6, "PBEsol": -3.8, "RPBE": -2.7, "spread": 1.1}}, "in_r²SCAN": {"start's_distance_from_the_void_Å": 0.3, "at_the_start": {"neighbours": {"Al": {"count": 1, "shortest_Å": 2.81, "mean_Å": 2.81}, "N": {"count": 6, "shortest_Å": 2.16, "mean_Å": 2.32}, "Ta": {"count": 10, "shortest_Å": 2.86, "mean_Å": 3.22}}, "charge_e": 1.78, "volume_Å³": 12.2, "moment_μB": 0.0}, "host_atoms_displaced_over_1_Å_at_the_start": {}, "rise_in_the_cell's_pressure_on_insertion_GPa": 1.38, "estimated_change_at_a_relaxed_volume_eV": {"solution_energy": -0.04, "barrier": 0.02}, "at_the_top": {"neighbours": {"Al": {"count": 1, "shortest_Å": 2.66, "mean_Å": 2.66}, "N": {"count": 4, "shortest_Å": 2.1, "mean_Å": 2.29}, "Ta": {"count": 10, "shortest_Å": 2.77, "mean_Å": 3.27}}, "charge_e": 1.58, "volume_Å³": 13.7, "moment_μB": 0.0, "atoms_near": "N -0.41 -0.28 2.04; N -1.46 -0.16 -1.76; N -0.04 2.14 -1.01; N -0.33 -2.39 -0.19; Al -1.18 -1.92 1.42; Ta 0.37 0.75 -2.64; Ta 2.80 0.02 0.01; Ta 1.75 2.47 -0.08; Ta -0.52 -2.00 -2.28; Ta 1.16 1.22 2.66; Ta 1.82 -2.65 -0.35; Ta -1.98 2.15 -1.69; N 0.48 2.96 1.61; Ta -3.20 -1.21 -0.85"}, "moving_most_across_the_top": "N, 5.4 Å from the guest", "at_the_end": {"neighbours": {"Al": {"count": 1, "shortest_Å": 2.81, "mean_Å": 2.81}, "N": {"count": 4, "shortest_Å": 2.12, "mean_Å": 2.33}, "Ta": {"count": 10, "shortest_Å": 2.77, "mean_Å": 3.23}}, "charge_e": 1.67, "volume_Å³": 13.1, "moment_μB": 0.0}, "jump_Å": 2.6, "neighbours_left_behind": 9, "other_atoms_that_moved_over_1_Å": ["Ta 1.6", "Al 1.6", "N 1.4", "N 1.2", "Al 1.1", "N 1.0"], "band": [[0.0, 0.0], [0.1, 0.26], [0.2, 0.21], [1.1, 1.58], [1.7, 1.83], [1.7, 2.23], [1.8, 2.09], [1.8, 1.86], [1.9, 1.63], [2.2, 2.04], [2.6, 1.93]], "band's_warnings": ["neb_end_point"], "other_bands'_tops_eV": ["2.37 (unfinished)", "3.02 (unfinished)", "3.19 (unfinished)", "3.24 (unfinished)", "3.63 (unfinished)"], "moved_with_spin": false, "rise_in_the_cell's_pressure_from_start_to_top_GPa": -0.57}, "notes_on_the_results": {"doubts": ["The motion across the top is chiefly that of other atoms, so the barrier of the hopping atom's own step may differ."]}}, {"cell": 3, "solution_energy_eV": {"PBEsol": -1.01, "RPBE": -0.17}, "barrier_eV": {"r²SCAN": 2.16, "PBEsol": 2.02, "RPBE": 1.91}, "top_over_the_element_eV": {"r²SCAN": 1.67, "PBEsol": 1.01, "RPBE": 1.74}, "end_over_start_eV": {"r²SCAN": 2.04, "PBEsol": 2.21, "RPBE": 1.89}, "log10_of_the_hop's_rate_per_s": {"100 °C": {"r²SCAN": -16.3, "PBEsol": -14.4, "RPBE": -13.0, "spread": 3.3}, "400 °C": {"r²SCAN": -3.0, "PBEsol": -2.0, "RPBE": -1.2, "spread": 1.8}}, "in_r²SCAN": {"start's_distance_from_the_void_Å": 1.3, "at_the_start": {"neighbours": {"Al": {"count": 3, "shortest_Å": 2.75, "mean_Å": 2.91}, "N": {"count": 6, "shortest_Å": 2.32, "mean_Å": 2.4}, "Ta": {"count": 8, "shortest_Å": 2.91, "mean_Å": 3.43}}, "charge_e": null, "moment_μB": 0.0}, "host_atoms_displaced_over_1_Å_at_the_start": {}, "rise_in_the_cell's_pressure_on_insertion_GPa": -0.21, "estimated_change_at_a_relaxed_volume_eV": {"solution_energy": 0.0, "barrier": -0.02}, "at_the_top": {"neighbours": {"Al": {"count": 3, "shortest_Å": 2.84, "mean_Å": 3.11}, "N": {"count": 5, "shortest_Å": 2.21, "mean_Å": 2.36}, "Ta": {"count": 7, "shortest_Å": 2.75, "mean_Å": 3.16}}, "charge_e": 1.56, "volume_Å³": 14.4, "moment_μB": 0.0, "atoms_near": "N -1.12 1.61 -1.01; N 1.21 -0.56 1.92; N -1.01 -1.16 -1.77; N -2.03 -0.98 0.81; N -0.94 1.57 1.73; Ta -0.46 -1.92 1.92; Al 2.25 -1.67 -0.43; Ta -2.59 1.08 0.52; Ta -1.42 -2.74 -0.59; Al 0.06 2.98 -1.09; Ta -1.80 0.53 -2.61; Ta 2.00 0.51 -2.51; Al 0.34 -1.61 -2.87; Ta 0.53 1.10 3.09; N 1.87 2.47 -1.64"}, "moving_most_across_the_top": "Al, 3.3 Å from the guest", "at_the_end": {"neighbours": {"Al": {"count": 3, "shortest_Å": 2.73, "mean_Å": 2.97}, "N": {"count": 4, "shortest_Å": 2.12, "mean_Å": 2.37}, "Ta": {"count": 8, "shortest_Å": 2.87, "mean_Å": 3.3}}, "charge_e": null, "moment_μB": 0.0}, "jump_Å": 1.86, "neighbours_left_behind": 7, "other_atoms_that_moved_over_1_Å": ["Al 2.1", "Al 1.6"], "band": [[0.0, 0.0], [0.2, 0.68], [0.1, 0.49], [0.1, 0.17], [0.2, 0.52], [0.4, 1.09], [1.4, 1.66], [1.5, 1.92], [1.5, 2.17], [1.7, 2.01], [1.9, 1.99]], "band's_warnings": ["neb_electronic_states", "neb_end_point"], "other_bands'_tops_eV": ["3.59", "4.33", "4.40", "4.43 (unfinished)", "6.19 (unfinished)"], "proposed_paths_that_gave_no_band": 1, "moved_with_spin": false, "rise_in_the_cell's_pressure_from_start_to_top_GPa": 1.34}}], "run_times": ["a search for paths on the learned potential PET-MAD-S 1.6 (113 atoms): 7,770 s on 16 vCPUs (AMD EPYC).", "r²SCAN relaxations and elastic bands in our DFT code, for a guest in a void, 19 runs (113 atoms): 27 to 165 s each on one H100.", "searches for saddles and their ends with a learned potential, and not DFT, 8 runs (113 atoms): 19 to 119 s each on one shared H100.", "a search for paths on the learned potential PET-MAD-S 1.6, 5 runs (113 atoms): 1,308 to 3,140 s each on 4 vCPUs (AMD EPYC, Intel Xeon).", "searches for lower electronic states, and single points in r²SCAN, PBEsol and RPBE, in our DFT code, 6 runs (113 atoms): 110 to 132 s each on one H100.", "r²SCAN relaxation of an element's crystal in our DFT code (2 atoms): 12 s on 8 vCPUs (AMD EPYC).", "PBEsol relaxation of an element's crystal in our DFT code (2 atoms): 8 s on 8 vCPUs (AMD EPYC).", "RPBE relaxation of an element's crystal in our DFT code (2 atoms): 9 s on 8 vCPUs (AMD EPYC).", "searches for lower electronic states, and single points in r²SCAN, PBEsol and RPBE, in our DFT code, 3 runs (112 atoms): 40 to 44 s each on one H200."]}